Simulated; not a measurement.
{"formula": "K2O2", "space_group": "Cmce", "property": "relaxed structure and ground state", "method": {"name": "revPBE+D3", "program": "dft", "in_general": "The crystal is relaxed with density functional theory in a plane-wave PAW code, using revPBE+D3, with spin. That is revPBE, a GGA functional, with the D3(BJ) correction for dispersion forces. DFT starts from a learned potential's guess (PET-MAD or PET-OMat) where that lies near the starting structure, and from the starting structure too where the guess goes far. A few collinear magnetic orders are tried wherever a moment survives, and the relaxation keeps the starting symmetry unless such an order lowers it. All this is at 0 K, for perfectly ordered crystals, without zero-point energy, spin–orbit coupling or a Hubbard U."}, "notes": ["Its formula, as written here, counts as 2 formula units."], "values": {"volume_Å3_per_atom": 19.32, "density_g_per_cm3": 2.37, "formation_energy_eV_per_atom": -1.124, "band_gap_eV": 2.66, "least_direct_gap_eV": 2.74, "magnetic_order": "none"}, "structure": {"cell": {"a": 6.814, "b": 7.006, "c": 6.475}, "sites": [["K", "8e", 0.25, 0.159, 0.25], ["O", "8f", 0, 0.0874, 0.5702]], "relaxed_in": "revPBE+D3", "starting_structure": "a measured one from the Crystallography Open Database", "before_relaxation": {"space_group": "Cmce", "cell": {"a": 6.736, "b": 7.001, "c": 6.479}, "sites": [["K", "8e", 0.25, 0.16, 0.25], ["O", "8f", 0, 0.088, 0.566]]}}, "measured": ["Measured at an unlisted temperature: a = 6.736 Å, b = 7.001 Å and c = 6.479 Å (Wyckoff, Crystal Structures, volume 1, 1963; COD 9008989). The relaxed volume is 1.2% larger. In the measured cell, the relaxed fractional coordinates put every atom within 0.03 Å of its measured place."], "notes_on_the_results": {"notes": ["Relaxed K₂O₂ (its formula unit is taken as KO): space group Cmce, 8 atoms in the primitive cell, 19.32 Å³ per atom, 2.37 g/cm³", "Neighbours: K has 6 O (2 at 2.69, 2 at 2.72 and 2 at 2.73 Å). O has 1 O at 1.53 Å and 6 K (2 at 2.69, 2 at 2.72 and 2 at 2.73 Å). The shortest K–K distance is 3.41 Å.", "Formation energy: −1.124 eV per atom, from bcc K (space group Im-3m) and O₂ molecules.", "Magnetism: no moments survive from a start with parallel spins.", "Band gap (revPBE+D3): 2.66 eV, indirect, from the zone-boundary point k = (0, 1, 0) to a point near k = (0, 0.35, 0). The least direct gap is 2.74 eV, at a point near k = (0, 0.35, 0). Here k is in the reciprocal axes of the conventional cell."]}, "run_times": {"this_calculation": ["revPBE+D3 single point, 2 runs (8 atoms): 4 s (72 k-points, spin-polarised) and 6 s (256 k-points) on 4 vCPUs (AMD EPYC).", "revPBE+D3 relaxation (8 atoms, 72 k-points, 5 steps): 6 s on 4 vCPUs (AMD EPYC).", "revPBE+D3 single point with band energies, 2 runs (8 atoms, 72 k-points): 4 s (bands at 12 k-points) and 9 s (bands at 92 k-points) on 4 vCPUs (AMD EPYC).", "s-dftd3, D3 dispersion energies at several volumes (8 atoms): 1 s on 4 vCPUs (AMD EPYC).", "Together these used 2.0 vCPU-minutes."]}}